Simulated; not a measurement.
{"formula": "Ba2IrO4", "space_group": "I4/mmm", "property": "vacancy", "of": {"defect": "Ir vacancy", "charge": 0}, "method": {"name": "r²SCAN supercell, relaxed in a fixed cell", "program": "dft", "known_error": "In 25 pure metals the vacancy's energy was 0.3 eV from the measured one on average and up to 1.1 eV off; no alloy or metallic compound was checked, and of magnetic compounds only two oxides, whose O vacancies were 0.3 and 0.9 eV too high."}, "notes": ["It is in a ferromagnetic supercell of 63 atoms that repeats every 10.8 Å.", "In the compound the chemical potential of Ir is at most its element's, and wherever it is lower, the vacancy costs less by as much.", "The values leave out spin–orbit coupling.", "The remaining notes are on the crystal's structure and ground state.", "Without a U, r²SCAN can turn an insulating oxide or halide with moments into a metal.", "The magnetic orders were compared without spin–orbit coupling, which is strong on Ir, and can change which is lowest.", "r²SCAN can give a metal moments that are too large, or that the real one lacks, and can choose the wrong order."], "caution": "The crystal's structure or ground state is in some doubt; see the notes after the results.", "structure": {"cell": {"a": 4.013, "c": 13.364}, "sites": [["Ba", "4e", 0, 0, 0.3547], ["Ir", "2a", 0, 0, 0], ["O", "4c", 0, 0.5, 0], ["O", "4e", 0, 0, 0.1544]], "relaxed_in": "r²SCAN", "starting_structure": "a calculated one from the Materials Project"}, "values": {"formation_energy_with_its_atom_put_in_its_element_eV": 1.0, "the_same_with_no_atom_moved_eV": 3.87, "element_as": "fcc Ir (space group Fm-3m)", "change_of_net_moment_muB": 5.0}, "ground_state": {"method": "r²SCAN", "program": "dft", "energy_above_hull_meV_per_atom": 14, "magnetic_order": "ferromagnetic", "kind_of_order_is_decided_in_this_method": false}, "notes_on_the_results": {"notes": ["Relaxing moves the nearest atoms: 6 O by 0.14 to 0.42 Å outwards.", "A learned potential (PET-OMat) gave DFT its first guess, and found no other low minimum by pushing the atoms around this vacancy. From the undistorted crystal, DFT reached the same energy.", "The remaining notes are on the crystal's structure and ground state.", "The magnetic order is undecided, since the lowest states are too close to rank with confidence.", "Spin–orbit coupling takes the ground state's largest spin moment from 0.41 to 0.21 μB."]}, "run_times": {"this_property": ["The learned potential PET-OMat, relaxations of a supercell with a vacancy (62 atoms, 1 defect position): 2.0 min on 16 vCPUs (AMD EPYC).", "r²SCAN relaxation in a fixed cell, 3 runs (16 k-points, spin-polarised): from 2.2 min (63 atoms, 5 steps) to 3.8 min (62 atoms, 8 steps) on 16 vCPUs (AMD EPYC), summing to 9.3 min.", "r²SCAN single point, 3 runs (spin-polarised): from 14 s (7 atoms, 1,728 k-points) to 6.9 min (62 atoms, 192 k-points) on 16 vCPUs, summing to 7.8 min.", "r²SCAN single point (7 atoms, 144 k-points, spin-polarised): 9 s on 4 vCPUs (AMD EPYC).", "Together these used 5.1 vCPU-hours.", "Its runs, timed or not, include those on the perfect crystal, but not any shared ones behind its element's energy."]}}